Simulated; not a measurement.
{"formula": "Nb7Co6", "space_group": "R-3m", "property": "a calculation that gave no result", "of": {"calculation": "a slab", "settings": {"faces": 3, "most_electrons": 2100, "hybrid_electrons": 1200, "states": true, "thickness": 12, "hybrid": false}, "face": "(0 1 -1 2)", "cut": "2 of 2"}, "method": {"name": "a slab, for the crystal as relaxed in r²SCAN", "program": "dft"}, "notes": ["The remaining notes are on the crystal's structure and ground state.", "r²SCAN puts the magnetic metals Cr, Fe and Co too low in energy beside many of their compounds, so one that has been made can seem unstable, most of all where that element is among its competing phases.", "r²SCAN can give a metal moments that are too large, or that the real one lacks, and can choose the wrong order."], "caution": "The crystal's structure or ground state is in some doubt; see the notes after the results.", "structure": {"cell": {"a": 4.969, "c": 26.214}, "sites": [["Nb", "3a", 0, 0, 0], ["Nb", "6c", 0, 0, 0.1654], ["Nb", "6c", 0, 0, 0.3464], ["Nb", "6c", 0, 0, 0.4505], ["Co", "18h", 0.1626, 0.8374, 0.7452]], "relaxed_in": "r²SCAN", "starting_structure": "a calculated one from the Materials Project"}, "ground_state": {"method": "r²SCAN", "program": "dft", "energy_above_hull_meV_per_atom": 41, "magnetic_order": "antiferromagnetic"}, "notes_on_the_results": {"notes": ["The slab of (0 1 -1 2) gave no values. A run needed more time or memory than it was given.", "The remaining notes are on the crystal's structure and ground state.", "In its magnetic order, a distortion strains the crystal by up to 1.7% and shifts atoms by up to 0.01 Å, which is averaged out in the structure that is given."]}, "run_times": {"this_calculation": ["The learned potential PET-OMat, first guess at the structure, which DFT may not use (13 atoms): 8 s on 4 vCPUs (AMD EPYC).", "The learned potential PET-OMat, screening and relaxations of candidate slabs, 3 runs (at most 96 atoms): from 65 s (1 face) to 2.8 min (13 faces) on 16 vCPUs (Intel Xeon), summing to 5.4 min.", "r²SCAN relaxation in a fixed cell, 2 runs (spin-polarised, cell with vacuum): 5.2 min (26 atoms, 64 k-points, 5 steps) and 36 min (39 atoms, 32 k-points, 10 steps) on 16 vCPUs (AMD EPYC).", "r²SCAN relaxation in a fixed cell (39 atoms, 32 k-points, spin-polarised, cell with vacuum, 7 steps): 3.8 h on 32 vCPUs (Intel Xeon).", "r²SCAN single point, 6 runs (spin-polarised): from 7.7 min (13 atoms, 1,152 k-points) to 67 min (39 atoms, 72 k-points, cell with vacuum) on 16 vCPUs (AMD EPYC), summing to 2.1 h.", "r²SCAN relaxation in a fixed cell, with its SCF unconverged (39 atoms, 32 k-points, spin-polarised, cell with vacuum): 24 min on 16 vCPUs (AMD EPYC).", "r²SCAN relaxation in a fixed cell, unfinished, 2 runs (78 atoms, 16 k-points, spin-polarised, cell with vacuum): 5.0 to 6.6 h each on 16 vCPUs (AMD EPYC).", "Together these used 357 vCPU-hours."]}}